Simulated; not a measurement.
{"formula": "TaNb5Pt2", "space_group": "P-4m2", "property": "Bader charges", "method": {"name": "r²SCAN, with Bader's analysis of the density", "program": "our DFT code", "known_error": "In our tests on over 100 crystals, our DFT code's and VASP's mean charges of an element differed by 0.01 e in the median, and by about 0.3 e at most, in perchlorates, where our DFT code's match a calculation with all the electrons."}, "notes": ["A Bader charge is not an oxidation state: in a salt it's usually smaller, and in an alloy it also counts how the atoms share the space.", "Our own script averages the atoms' charges, and gives any maximum of the density on a bond between two like atoms of a non-metal or metalloid to those atoms.", "Electrons between the atoms, as in an electride, count as an atom's unless the density has a maximum there.", "The values leave out spin–orbit coupling."], "structure": {"cell": {"a": 5.158, "c": 5.194}, "sites": [["Ta", "1a", 0, 0, 0], ["Nb", "1d", 0, 0, 0.5], ["Nb", "4k", 0.2491, 0.5, 0.2546], ["Pt", "2g", 0, 0.5, 0.7597]], "relaxed_in": "r²SCAN", "starting_structure": "a calculated one from the Open Quantum Materials Database"}, "values": {"mean_charges_e": {"Ta": 0.71, "Nb": 0.71, "Pt": -2.12}, "mean_basin_volumes_Å3": {"Ta": 15.8, "Nb": 15.2, "Pt": 23.2}}, "ground_state": {"method": "r²SCAN", "program": "our DFT code", "energy_above_hull_meV_per_atom": 0, "magnetic_order": "none"}, "run_times": {"this_property": ["Our DFT code, r²SCAN single point with Bader charges (8 atoms, 640 k-points): 39 s on 4 vCPUs (AMD EPYC)."]}}